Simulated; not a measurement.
{"formula": "BaS2", "space_group": "C2/c", "property": "point defect", "of": {"defect": "Ba vacancy"}, "method": {"name": "r²SCAN+rVV10 supercell at one k-point, searched from several starting structures in PBEsol, corrected for its size, and set against HSE06's band edges", "program": "VASP 6.6.1, with our DFT code for the band edges and the permittivity, and pydefect 0.10.1 for the correction", "known_error": "This sort of defect wasn't checked systematically, but donors' levels deeper than 0.1 eV were 0.4 eV from measured ones on average, and anion vacancies' 0.6 eV; formation energies were 0.5 eV off for Schottky and Frenkel pairs, nearly all in halides, and a like calculation of neutral oxygen vacancies was 0.8 eV off."}, "notes": ["Charges from +2 to −2 were calculated, in a supercell of 48 atoms whose images lie 9.5 Å apart. There, at one mean-value k-point, away from Γ, VASP relaxed 13 defect structures with PBEsol, and then, with r²SCAN+rVV10, the best at each charge that the defect held. A relaxation stops, often at its first step in the second functional, once it is predicted to gain under 4 meV more in the first or 8 meV in the second, and that gain is counted. One that runs out of steps may have up to 50 meV left. The size correction (after Kumagai and Oba) uses a static permittivity of 8.1 to 10.0 by axis.", "Two or more of the vacancy's holes can bond the anions around it in many ways, and the search began from few of those. In our tests on cations' vacancies a wider one lowered some states by over 1 eV, and changed the stable charges of 25 of 38, mostly by adding a positive one low in the gap. So at the charges that hold that many holes the energy may be too high, and a stable charge or a level may be missing or wrong.", "The remaining notes are on the crystal's structure and ground state.", "The gap in r²SCAN+rVV10 is typically 20 to 30% too narrow, by our tests."], "caution": "Some of these results are doubtful; see the notes after them.", "values": {"host_band_gap_eV": 2.71, "stable_charges": [2, 1, 0, -1, -2], "further_charges_may_be_stable": true, "transition_levels": [{"charges": "+2/+1", "above_valence_band_eV": 0.03, "below_conduction_band_eV": 2.68}, {"charges": "+1/0", "above_valence_band_eV": 0.5, "below_conduction_band_eV": 2.21}, {"charges": "0/-1", "above_valence_band_eV": 0.9, "below_conduction_band_eV": 1.81}, {"charges": "-1/-2", "above_valence_band_eV": 1.17, "below_conduction_band_eV": 1.54}], "formation_energy_with_fermi_level_at_valence_band_top_eV": {"+2": 1.92, "+1": 1.95, "0": 2.46, "-1": 3.35, "-2": 4.52}, "formation_energy_with_fermi_level_in_mid_gap_eV": 1.81, "growth_for_these_energies": {"favours_the_defect": "most", "chemical_potentials_from_elements_at_0_K_eV": {"Ba": -4.7}, "in_equilibrium_with": ["the phases into which the crystal would decompose, in its place", "solid BaS from the Materials Project", "solid BaS₃ from the Materials Project"]}, "unpaired_electrons": {"+2": 0, "+1": null, "0": 2, "-1": 1, "-2": 0}}, "structure": {"cell": {"a": 9.302, "b": 4.739, "c": 9.03, "beta": 118.32}, "sites": [["Ba", "4e", 0, 0.1437, 0.25], ["S", "8f", 0.1612, 0.353, 0.0221]], "relaxed_in": "r²SCAN+rVV10", "starting_structure": "a measured one from the Crystallography Open Database"}, "ground_state": {"method": "r²SCAN+rVV10", "program": "our DFT code", "energy_above_hull_meV_per_atom": 6, "magnetic_order": "none"}, "notes_on_the_results": {"notes": ["Aligned by the mean electrostatic potential, HSE06's valence-band top lies 0.42 eV below r²SCAN+rVV10's, and its conduction-band bottom 0.36 eV above r²SCAN+rVV10's, whose gap is 1.92 eV with the supercell's settings. Unless it is said below, a deep level stays put while those edges move, so its depth changes by that edge's shift.", "At a charge of 0, with two unpaired electrons and 61% of the atoms' spin on six S, its 8 nearest S (at first 3.15 to 3.24 Å away) move by up to 0.1 Å outwards and 0.1 Å inwards. At a charge of −1, with one unpaired electron and 70% of the atoms' spin on seven S, its 8 nearest S (at first 3.15 to 3.24 Å away) move by up to 0.2 Å outwards and 0.1 Å inwards. At a charge of +1, with three unpaired electrons and 62% of the atoms' spin on six S, its 8 nearest S (at first 3.15 to 3.24 Å away) move about 0.1 Å inwards. At a charge of +2, its 8 nearest S (at first 3.15 to 3.24 Å away) move by up to 0.3 Å inwards. At a charge of −2, its 8 nearest S (at first 3.15 to 3.24 Å away) move by up to 0.3 Å outwards.", "These energies put the crystal 6 meV per atom above its competing phases of other formulas, which is within the functional's error, so it is taken as level with them, which narrows the chemical potentials' range or fixes them.", "The following capture's numbers are only for information, and aren't settled, since its level may in truth be shallow. At a charge of −1 the defect can capture an electron from the conduction-band bottom, which frees 1.54 eV. The atoms then move, by 3.0 amu^½ Å in mass-weighted distance, and give 0.30 eV to phonons, so the emission peaks at 1.23 eV. Of that relaxation, 0.15 eV is the correction for the cell's size, mostly for the ions' polarisation beyond it. The motion and its forces are only those within the cell. By the forces that set off that motion, the phonons' mean energy is 29 meV, and so the Huang–Rhys factor is 10. That makes the band 0.22 eV wide at half its height in the cold, and 0.31 eV at 300 K. The two states' parabolas cross 1.2 eV up, which is the classical barrier to capture without light. Any error in HSE06's gap passes into these energies.", "The spin isn't settled, since with one unpaired electron the charge of +1 lies only about 0.01 eV higher than with three. That near the valence-band top, and at so high a charge, (+2/+1) may not lie in the gap at all, given the error of the correction for the cell's size.", "With the Fermi level less than 0.45 eV below the conduction-band bottom its energy is below zero, so it would form until it had pushed the Fermi level back.", "The level (+2/+1) lies inside r²SCAN's own valence band, and would leave the gap if it moved with that edge to HSE06's. The depth of the level (−1/−2) is nearly all the valence-band top's move to HSE06's and the size correction, so it may in truth be shallow. By this method, the last hole at a charge of +2 is bound hardly more deeply, if at all, than one that traps itself in the perfect crystal, which gains perhaps 0.21 eV with its self-interaction avoided. So it may belong or pass to the host, and that charge may not be stable. Each charge's spin was chosen at a k-point that splits degenerate levels, and in PBEsol unless another came close there, so a higher one may be the true one. HSE06 often makes so wide a gap too narrow, by a few tenths of an eV or, in the widest, by over 2 eV, so levels may lie further from one edge or both than is given, and one just inside the true gap may be missed. The edges' error also passes into the formation energies of charged states, and of those with a shallow or localised carrier.", "The remaining notes are on the crystal's structure and ground state.", "Learned potentials relaxed some other structures of this formula and put them higher, and DFT didn't calculate them, so one may still be lower."]}, "run_times": {"this_property": ["Our DFT code, r²SCAN single point, 2 runs (6 atoms): 5 s (64 k-points) and 9 s (240 k-points) on 4 vCPUs (AMD EPYC).", "Our DFT code, r²SCAN single point with band energies, 3 runs (6 atoms): from 6 s (64 k-points, bands at 20 k-points) to 10 s (64 k-points, bands at 103 k-points) on 4 vCPUs (AMD EPYC), summing to 23 s.", "Our DFT code, HSE06 single point with band energies (6 atoms, 64 k-points, bands at 2 k-points): 34 s on 16 vCPUs (AMD EPYC).", "Our DFT code, r²SCAN DFPT Γ-point phonons, permittivity and Born charges with their ground state (6 atoms, 98 k-points, further k-points of its own for the field's response): 12 s on 16 vCPUs (AMD EPYC).", "pydefect, finite-size charge corrections, 17 runs: 2 to 3 s each on 4 vCPUs (AMD EPYC), summing to 44 s.", "Its runs, timed or not, include those on the perfect crystal, and any on an element, but not those behind its hull of competing phases."]}}